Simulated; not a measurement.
{"formula": "C20H14CuN10O14S4", "space_group": "P-1", "property": "orbital make-up of the electronic states", "method": {"name": "r²SCAN+rVV10, with Löwdin's projections of the states", "program": "our DFT code", "known_error": "In our tests on 61 crystals, our DFT code and VASP agreed within 0.05 eV on a centre and 1 point on a share nine times in ten, but another choice of orbitals often changes a share by 10 to 60% of itself, and typically moves a centre by 0.1 eV, or by 0.3 for an early metal's d and 0.7 for a metal's p."}, "notes": ["Our DFT code projects the states on free atoms' orbitals, made orthogonal by Löwdin's method, and our own script averages over energy, so counts and shares are approximate.", "A shell's centre is the mean energy of the middle 80% of its filled states, over all its element's atoms, and its marks are the means around their 10% and 90% points. Its count includes its share of the bonds, so a formally empty shell has one too.", "What a shell has below the lowest energy that is counted, as in the 2s bands of N, O and F, is left out, so its count can be short.", "Energies are from the valence-band top, and states are counted down to −12 eV. A shell may have gaps between its marks, so its centre is a mean and needn't be a level. Weight in a distant band can pull a mark far out, and the centre too.", "The shares of the highest filled and the lowest empty state are means over any states that are degenerate with them. Those within 0.3 eV can differ, since a flatter band nearby can outweigh that state.", "The rest of the states lies in shells that aren't named, such as most elements' outer s, or in no orbital, as between the atoms. Most metals' empty p shells aren't projected on, so their neighbours' counts and shares take in part of that weight.", "The remaining notes are on the crystal's structure and ground state.", "Without a U, the gap in r²SCAN+rVV10 of a compound with moments on an open d shell can be several times too narrow.", "r²SCAN+rVV10 can choose the wrong magnetic order, or give one to a crystal that really has none."], "caution": "The crystal's structure or ground state is in some doubt; see the notes after the results.", "values": {"filled_shells": {"Cu 3d": {"electrons_per_atom": 9.2, "centre_eV": -2.02, "lower_mark_eV": -4.6, "upper_mark_eV": -0.4}, "C 2p": {"electrons_per_atom": 2.5, "centre_eV": -5.3, "lower_mark_eV": -9.0, "upper_mark_eV": -1.8}, "O 2p": {"electrons_per_atom": 4.4, "centre_eV": -3.88, "lower_mark_eV": -8.6, "upper_mark_eV": -1.3}, "N 2p": {"electrons_per_atom": 2.4, "centre_eV": -6.36, "lower_mark_eV": -9.6, "upper_mark_eV": -1.6}, "H 1s": {"electrons_per_atom": 0.6, "centre_eV": -5.42, "lower_mark_eV": -9.0, "upper_mark_eV": -3.0}, "S 3p": {"electrons_per_atom": 3.8, "centre_eV": -3.35, "lower_mark_eV": -7.7, "upper_mark_eV": -0.3}}, "shares_within_0.3_eV_of_the_valence_band_top_percent": {"S 3p": 36, "Cu 3d": 19, "N 2p": 16, "O 2p": 13, "C 2p": 11, "H 1s": 1, "the rest": 4}, "shares_within_0.3_eV_of_the_conduction_band_bottom_percent": {"O 2p": 34, "C 2p": 25, "N 2p": 20, "Cu 3d": 14, "S 3p": 1, "the rest": 5}, "shares_of_the_highest_filled_state_percent": {"S 3p": 47, "N 2p": 19, "C 2p": 14, "Cu 3d": 8, "O 2p": 7, "H 1s": 2, "the rest": 3}, "shares_of_the_lowest_empty_state_percent": {"Cu 3d": 43, "O 2p": 20, "C 2p": 13, "N 2p": 13, "S 3p": 3, "the rest": 8}, "other_spins_edge_below_the_valence_band_top_eV": 0.01, "other_spins_edge_above_the_conduction_band_bottom_eV": 0.16, "top_and_bottom_have_opposite_spins": true}, "structure": {"cell": {"a": 8.895, "b": 9.128, "c": 10.327, "alpha": 65.23, "beta": 86.98, "gamma": 69.23}, "sites": [["Cu", "1a", 0, 0, 0], ["C", "2i", 0.0784, 0.3475, 0.7252], ["C", "2i", 0.0987, 0.1851, 0.7211], ["C", "2i", 0.1449, 0.463, 0.6315], ["C", "2i", 0.2007, 0.071, 0.2329], ["C", "2i", 0.1969, 0.1555, 0.6121], ["C", "2i", 0.2336, 0.424, 0.5287], ["C", "2i", 0.2623, 0.2689, 0.5186], ["C", "2i", 0.2912, 0.9668, 0.1568], ["C", "2i", 0.4508, 0.4502, 0.0488], ["C", "2i", 0.4829, 0.7724, 0.0737], ["O", "2i", 0.0544, 0.7023, 0.0697], ["O", "2i", 0.0405, 0.0748, 0.8001], ["O", "2i", 0.0702, 0.4411, 0.2046], ["O", "2i", 0.1338, 0.9296, 0.6157], ["O", "2i", 0.3131, 0.6558, 0.4652], ["O", "2i", 0.3436, 0.5324, 0.3204], ["O", "2i", 0.3823, 0.9162, 0.5952], ["N", "2i", 0.0213, 0.5956, 0.1769], ["N", "2i", 0.2295, 0.9388, 0.0609], ["N", "2i", 0.2398, 0.9876, 0.6076], ["N", "2i", 0.302, 0.5457, 0.4317], ["N", "2i", 0.3365, 0.83, 0.0118], ["H", "2i", 0.0874, 0.1688, 0.1695], ["H", "2i", 0.127, 0.5828, 0.6388], ["H", "2i", 0.1727, -0.0143, 0.3345], ["H", "2i", 0.2728, 0.1347, 0.2544], ["H", "2i", 0.3399, 0.2364, 0.4426], ["H", "2i", 0.3507, 0.5333, 0.0813], ["H", "2i", 0.4749, 0.6607, 0.8561], ["S", "2i", 0.3497, 0.3764, 0.9541], ["S", "2i", 0.4966, 0.8555, 0.1935]], "relaxed_in": "r²SCAN+rVV10", "starting_structure": "a measured one from the Crystallography Open Database"}, "ground_state": {"method": "r²SCAN+rVV10", "program": "our DFT code", "energy_above_hull_meV_per_atom": 548, "magnetic_order": "ferromagnetic", "kind_of_order_is_decided_in_this_method": false}, "notes_on_the_results": {"notes": ["The remaining notes are on the crystal's structure and ground state.", "The crystal's relaxation moved far from the starting structure.", "Its volume ends 8% smaller than in the measured structure from which it began. The calculation leaves out thermal and zero-point expansion.", "The magnetic order is undecided, since the lowest states are too close to rank with confidence. The spins lie 8.9 Å or more apart and hardly couple, so they would be paramagnetic at all but the lowest temperatures."]}, "run_times": {"this_property": ["Our DFT code, r²SCAN+rVV10 single point with density of states (63 atoms, 36 k-points, 336-point k-mesh for the density of states, spin-polarised): 8.2 min on 16 vCPUs (AMD EPYC)."]}}